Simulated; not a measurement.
{"formula": "SrScIrO6", "space_group": "P312", "property": "dielectric response", "method": {"name": "PBEsol+U (U = 2.5 eV on Ir) perturbation theory, at 0 K", "program": "dft", "known_error": "In our tests of PBEsol on magnetic insulators, nearly all with a U, the electronic permittivity was typically 17% above the measured one (17 crystals, whose mean errors ran from 5 to 40%), and the static one typically 15% off, mostly too high, and at worst by about 43% (19, many measured at room temperature), but no tested crystal had a moment on a 4d or 5d metal."}, "notes": ["HSE06, or a U, can also open a gap in a crystal that is really a metal, and an insulator's response then doesn't apply to it.", "The remaining notes are on the crystal's structure and ground state.", "Without a U, r²SCAN can turn an insulating oxide or halide with moments into a metal.", "The magnetic orders were compared without spin–orbit coupling, which is strong on Ir, and can change which is lowest.", "r²SCAN can give a metal moments that are too large, or that the real one lacks, and can choose the wrong order."], "caution": "Some of these results are doubtful; see the notes after them.", "structure": {"cell": {"a": 5.303, "c": 5.278}, "sites": [["Sr", "1a", 0, 0, 0], ["Sc", "1d", "1/3", "2/3", 0.5], ["Ir", "1f", "2/3", "1/3", 0.5], ["O", "6l", 0.3852, 0.0274, 0.7041]], "relaxed_in": "r²SCAN", "starting_structure": "a calculated one from the Alexandria database"}, "values": {"static_permittivity": null, "electronic_permittivity": null, "ionic_permittivity": null, "refractive_index": null, "principal_refractive_indices": null, "birefringence": null, "reflectance_below_the_gap": null, "electronic_polarisability_Å3_per_formula_unit": null, "static_permittivity_tensor": null, "electronic_permittivity_tensor": null, "born_charges_e": null, "infrared_active_frequencies_cm-1": null, "permittivity_that_each_adds": null, "other_optical_frequencies_cm-1": null, "highest_polar_longitudinal_frequency_cm-1": null}, "ground_state": {"method": "r²SCAN", "program": "dft", "energy_above_hull_meV_per_atom": 92, "magnetic_order": "ferromagnetic"}, "notes_on_the_results": {"notes": ["No permittivity is given. In r²SCAN the gap is under 0.3 eV, so the crystal was relaxed again in PBEsol+U, with a U of 2.5 eV on Ir. These results are for that crystal, and the structure that is given is the one from which it began. The new cell is 1.3% smaller. In PBEsol+U the crystal has no gap, so it screens a steady field completely.", "The crystal has no gap in r²SCAN, and a separate run found one of 0.26 eV in HSE06. That gap is without spin–orbit coupling, which could narrow or close it.", "The remaining notes are on the crystal's structure and ground state.", "The Ir ions lie on a symmetry axis and, by a rough count from the net moment, may have their d level partly filled. Uniform strains that split it led to no clearly lower state, but no run started from a Jahn–Teller distortion that alternates from ion to ion. So r²SCAN could have missed a gap that needs such a distortion, or an order of the orbitals or charges."]}, "run_times": {"this_property": ["PBEsol+U single point, 9 runs (9 atoms, spin-polarised): from 9 s (4×4×4 k-mesh, light settings) to 54 s (10×10×10 k-mesh) on 4 vCPUs (Intel Xeon), summing to 2.8 min.", "PBEsol+U search for the lowest filling of the orbitals, 2 runs (9 atoms, 3×3×3 k-mesh, spin-polarised, light settings): 6 to 32 s each on 4 vCPUs (Intel Xeon).", "PBEsol+U relaxation (9 atoms, 7×7×7 k-mesh, spin-polarised, 5 steps): 17 s on 16 vCPUs (Intel Xeon).", "PBEsol+U single point with band energies (9 atoms, 10×10×10 k-mesh, bands at 249 k-points, spin-polarised): 21 s on 16 vCPUs (Intel Xeon).", "PBEsol+U single point with band energies (9 atoms, 10×10×10 k-mesh, bands at 21 k-points, spin-polarised): 47 s on 4 vCPUs (Intel Xeon).", "Together these used 27 vCPU-minutes."]}}